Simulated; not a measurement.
{"material": "amorphous SiO₂/largely crystalline HfO₂ with an oxide layer of 75% Te and 25% La", "family": "dipole layers between amorphous silica and largely crystalline hafnia", "design": {"dopant": "Te", "codopant": "La", "share": 25}, "added_cations_1e14_per_cm2": {"La": 1.81, "Te": 5.44}, "method": "Learned potentials made this structure. NEP89 quenched the two films, and PET-MAD relaxed them, and then, with every mass set to 25 u, melted the middle of the stack at 5000 K, held it at 3200 K for 4.5 ps, cooled it to 1400 K in 9 ps and then to 100 K, and relaxed it. r²SCAN in our DFT code at 500 eV (PAW, Γ point, dipole correction) then relaxed it for up to 12 steps, towards 0.12 eV/Å. Atoms tagged 0 stayed where the potentials put them, and those tagged 2 moved as one body. The undoped stacks' and crystalline oxides' values were calculated beforehand in our DFT code, with the same PAW files. A threshold shift is the vacuum step of a blank, which is the same stack with a layer of HfO₂, less this stack's.", "check_against_measurements": {"summary": "This method missed its check against measured shifts twice. At first, against the stack with no layer, only three of La, Al, Y, Mg and Sc had the right sign, where four were asked. The blank was brought in after that, and Ti, Ta, Sr and three lanthanides were tried, the last with Y standing in for them in the melt. Differences between layers were then 0.32 V off (root mean square), where 0.25 was allowed and predicting no change gives 0.44. Against the blank, ten of the 11 shifts were too negative, and two of the three measured as positive weren't reproduced. The most negative shift was about twice the largest reported for it, and for the four new elements with negative measured shifts, differences were no better than predicting none. So the check supports a large change's direction, and not its size. Most measured doses are unknown, and two values are inferred from abstracts. The other elements, and the gap, thickness and energy, are unchecked.", "properties": {"threshold shift": {"bar": "missed, with differences between layers 0.32 V off, where 0.25 was allowed and predicting no change gives 0.44, and two of three measured positive shifts not reproduced", "least_change_taken_as_resolved": "0.75 V"}}}, "limits": "There is no silicon channel, gate metal or fixed charge, and the layer was put at the interface by hand. The potentials have no explicit long-range electrostatics. PET-MAD's energies favour large dipoles more than r²SCAN's do, so it probably exaggerates differences between layers. The slab's free faces can set its gap. The melt's height is fixed by an assumed volume for each oxide, which the added thickness mostly repeats.", "zero_of_the_shifts": "The blank only adds HfO₂ to HfO₂, which should shift nothing, yet its vacuum step lies 0.26 ± 0.05 V from that of the stack with no layer, for an unknown cause. So the zero of these shifts is unsure by about that much, and those from the blank were mostly more negative than the measured ones.", "cells": 128, "threshold_shift_V": {"mean": -0.716, "standard_error": 0.081}, "added_thickness_angstrom": {"mean": 3.469, "standard_error": 0.024}, "slab_gap_r2SCAN_plus_HSE06_opening_eV": {"mean": 3.932, "standard_error": 0.067}, "energy_per_cation_from_crystalline_oxide_eV": {"mean": -0.39, "standard_error": 0.033}, "single_cells_shifts_V": [0.94, -0.88, -1.83, -0.54, -0.09, -0.98, -0.92, -1.81, -0.4, -0.24, -0.27, -0.73, -1.94, -0.43, -0.62, -0.92, -0.59, -0.52, 0.25, -1.43, -1.07, -0.88, -0.57, -2.23, -0.43, -0.42, -3.43, -0.63, 0.34, -0.03, 0.04, -0.6, -2.06, -0.64, 1.35, -0.25, -1.22, 0.25, -0.31, -1.71, -0.22, 0.71, -1.3, -2.12, -1.35, -0.93, 0.13, -0.02, -0.05, -0.97, -1.05, -1.05, -0.95, -0.09, -1.31, -0.39, -2.54, -1.59, 0.18, -1.23, 1.76, -0.8, -0.81, 0.21, -1.87, -1.3, -1.51, -1.59, -1.61, -1.58, -1.41, 1.01, -1.15, -1.29, -0.87, -0.87, -1.79, -1.23, -1.04, -3.95, -0.43, 0.95, -0.51, -1.94, -0.29, -1.44, -0.14, 0.3, -0.59, -1.38, -0.36, 0.09, -0.35, 1.21, 0.85, -0.15, -2.3, -0.56, -1.49, -0.91, -1.25, -0.86, 1.68, -0.13, 0.27, -1.07, 0.43, -1.37, -0.99, -0.75, -1.27, -1.01, -0.47, -0.45, -0.74, -2.4, -0.86, -0.36, -0.85, -2.05, 0.61, -0.85, -0.82, -0.25, 0.16, -0.18, -0.05, -0.06], "report": "Means over 128 cells, each ± its standard error. Of its oxygens, 25% also bind Si and 55% Hf. Its depths have a standard deviation of 2.1 Å.\nTe: effective coordination number 3.2, with Te–O bonds of 1.92 Å. Of its oxygens, 28% also bind Si and 48% Hf. Its depths have a standard deviation of 1.8 Å.\nAgainst the stack with no layer, Si–O–Si bridges change by −0.4 ± 0.2 a cell, and oxygens on just one Si by +0.9 ± 0.4. Against the blank, whose HfO₂ itself opens about two bridges, they change by +1.7 ± 0.2 and −3.2 ± 0.4.\nThickness added to the stack with no layer: +3.47 ± 0.02 Å. The melt was held 3.35 Å taller, by an assumed 46.2 Å³ for each added cation with its oxygen, so this thickness mostly repeats an input.\nGap of the whole slab: 3.93 ± 0.07 eV, against 5.09 in the blank. It is r²SCAN's mean of 3.05 eV, plus the 0.89 eV that HSE06 adds in 4 of the cells.\nIn r²SCAN the highest filled state lies 87% on O, 9% on Te, with 28% in the two unmelted outer layers. In r²SCAN the lowest empty state lies 46% on Te, 45% on O, 6% on Hf, with 5% in the two unmelted outer layers. A state's shares are as our DFT code divides it among the atoms, and another division would give other shares.\nEnergy to take in a cation from La₂O₃ (space group 164, relaxed in r²SCAN in VASP) and TeO₂ (space group 61, relaxed in r²SCAN in VASP): −0.39 ± 0.03 eV. It includes what the fast quench leaves in the glass.\nr²SCAN's root mean square force on the melted atoms was 0.28 eV/Å before it relaxed them. The largest force left in a cell has a median of 0.10 eV/Å, and is at most 1.69.", "run_times": ["melt and quench of 2 cells with the learned potential PET-MAD, 64 runs (167 atoms): 2,096 to 5,328 s each on 4 vCPUs (AMD EPYC, Intel Xeon).", "r²SCAN relaxation in our DFT code, 128 runs (167 atoms): 142 to 1,165 s each on 16 vCPUs (AMD EPYC, Intel Xeon).", "HSE06 single point in our DFT code, 4 runs (167 atoms): 651 to 1,505 s each on 16 vCPUs (AMD EPYC, Intel Xeon)."]}